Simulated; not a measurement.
{"formula": "Se2O5", "space_group": "P2_1/c", "property": "Raman spectrum", "method": {"name": "harmonic modes at Γ, from force constants by displacements in r²SCAN+rVV10, and Born charges and Raman tensors by perturbation theory in r²SCAN, with Placzek's formula for a powder's areas at 532 nm and 300 K, off resonance", "program": "The DFT code, with our own scripts for the modes, their symmetries and their areas", "known_error": "In our tests on 40 insulators, half of 110 measured Raman lines were met within 1.4%, and nine in ten within 7%; the line of largest area was the one that is measured strongest in 8 of 10 crystals (whose spectra we took from memory), and no efficiency was set against a measured one."}, "notes": ["Strongest means of largest area. Widths aren't calculated, and a narrow line may stand taller.", "Only a few kinds of bond are examined in naming a mode's motion, so it may also stretch others.", "The remaining notes are on the crystal's structure and ground state.", "The gap in r²SCAN+rVV10 is typically 20 to 30% too narrow, by our tests."], "caution": "Some of these results are doubtful; see the notes after them.", "structure": {"cell": {"a": 4.494, "b": 6.956, "c": 13.59, "beta": 92.37}, "sites": [["Se", "4e", 0.0015, 0.2033, 0.1291], ["Se", "4e", 0.1483, 0.2483, 0.8618], ["O", "4e", 0.2082, 0.6098, 0.8777], ["O", "4e", 0.2073, 0.154, 0.0384], ["O", "4e", 0.2062, 0.7567, 0.6408], ["O", "4e", 0.2332, 0.5167, 0.3446], ["O", "4e", 0.2476, 0.2103, 0.2294]], "relaxed_in": "r²SCAN+rVV10", "starting_structure": "a measured one from the Crystallography Open Database"}, "values": {"lines_allowed_by_symmetry": 42, "strongest_line_cm-1": 208, "strongest_line_percent_of_area": 16, "strongest_line_efficiency_1e-9_per_cm_per_sr": 880, "total_efficiency_1e-9_per_cm_per_sr": 5400, "lines": [{"frequency_cm-1": 20, "symmetry": "Bg", "area_percent_of_strongest": null, "kinetic_energy_and_motion": "O 72%, Se 28%"}, {"frequency_cm-1": 27, "symmetry": "Ag", "area_percent_of_strongest": null, "kinetic_energy_and_motion": "Se 64%, O 36%"}, {"frequency_cm-1": 37, "symmetry": "Bg", "area_percent_of_strongest": null, "kinetic_energy_and_motion": "Se 66%, O 34%"}, {"frequency_cm-1": 68, "symmetry": "Ag", "area_percent_of_strongest": 35, "kinetic_energy_and_motion": "Se 53%, O 47%"}, {"frequency_cm-1": 72, "symmetry": "Ag", "area_percent_of_strongest": 21, "kinetic_energy_and_motion": "Se 69%, O 31%"}, {"frequency_cm-1": 78, "symmetry": "Bg", "area_percent_of_strongest": "<1", "kinetic_energy_and_motion": "Se 51%, O 49%"}, {"frequency_cm-1": 97, "symmetry": "Ag", "area_percent_of_strongest": 23, "kinetic_energy_and_motion": "Se 73%, O 27%"}, {"frequency_cm-1": 97, "symmetry": "Bg", "area_percent_of_strongest": "<1", "kinetic_energy_and_motion": "O 58%, Se 42%"}, {"frequency_cm-1": 102, "symmetry": "Bg", "area_percent_of_strongest": 1, "kinetic_energy_and_motion": "Se 67%, O 33%"}, {"frequency_cm-1": 116, "symmetry": "Ag", "area_percent_of_strongest": 49, "kinetic_energy_and_motion": "O 63%, Se 37%"}, {"frequency_cm-1": 125, "symmetry": "Ag", "area_percent_of_strongest": 37, "kinetic_energy_and_motion": "O 67%, Se 33%"}, {"frequency_cm-1": 131, "symmetry": "Bg", "area_percent_of_strongest": "<1", "kinetic_energy_and_motion": "O 60%, Se 40%"}, {"frequency_cm-1": 161, "symmetry": "Bg", "area_percent_of_strongest": "<1", "kinetic_energy_and_motion": "O 65%, Se 35%"}, {"frequency_cm-1": 170, "symmetry": "Ag", "area_percent_of_strongest": 14, "kinetic_energy_and_motion": "O 89%"}, {"frequency_cm-1": 208, "symmetry": "Ag", "area_percent_of_strongest": 100, "kinetic_energy_and_motion": "O 70%, Se 30%"}, {"frequency_cm-1": 231, "symmetry": "Bg", "area_percent_of_strongest": "<1", "kinetic_energy_and_motion": "O 95%"}, {"frequency_cm-1": 233, "symmetry": "Ag", "area_percent_of_strongest": 24, "kinetic_energy_and_motion": "O 78%, Se 22%"}, {"frequency_cm-1": 243, "symmetry": "Bg", "area_percent_of_strongest": "<1", "kinetic_energy_and_motion": "O 66%, Se 34%"}, {"frequency_cm-1": 243, "symmetry": "Ag", "area_percent_of_strongest": 44, "kinetic_energy_and_motion": "O 92%"}, {"frequency_cm-1": 251, "symmetry": "Bg", "area_percent_of_strongest": 1, "kinetic_energy_and_motion": "O 77%, Se 23%"}, {"frequency_cm-1": 278, "symmetry": "Ag", "area_percent_of_strongest": 12, "kinetic_energy_and_motion": "O 84%, Se 16%"}, {"frequency_cm-1": 281, "symmetry": "Ag", "area_percent_of_strongest": 28, "kinetic_energy_and_motion": "O 91%"}, {"frequency_cm-1": 311, "symmetry": "Bg", "area_percent_of_strongest": "<1", "kinetic_energy_and_motion": "O 87%"}, {"frequency_cm-1": 328, "symmetry": "Bg", "area_percent_of_strongest": 2, "kinetic_energy_and_motion": "O 66%, Se 34%"}, {"frequency_cm-1": 365, "symmetry": "Bg", "area_percent_of_strongest": "<1", "kinetic_energy_and_motion": "O 70%, Se 30%"}, {"frequency_cm-1": 377, "symmetry": "Ag", "area_percent_of_strongest": 10, "kinetic_energy_and_motion": "O 60%, Se 40%"}, {"frequency_cm-1": 398, "symmetry": "Ag", "area_percent_of_strongest": 7, "kinetic_energy_and_motion": "O 61%, Se 39%"}, {"frequency_cm-1": 400, "symmetry": "Bg", "area_percent_of_strongest": "<1", "kinetic_energy_and_motion": "O 68%, Se 32%"}, {"frequency_cm-1": 459, "symmetry": "Bg", "area_percent_of_strongest": "<1", "kinetic_energy_and_motion": "O 93%; stretches Se–O"}, {"frequency_cm-1": 472, "symmetry": "Ag", "area_percent_of_strongest": 36, "kinetic_energy_and_motion": "O 94%; stretches Se–O"}, {"frequency_cm-1": 473, "symmetry": "Ag", "area_percent_of_strongest": "<1", "kinetic_energy_and_motion": "O 91%; stretches Se–O"}, {"frequency_cm-1": 512, "symmetry": "Bg", "area_percent_of_strongest": "<1", "kinetic_energy_and_motion": "O 84%, Se 16%; stretches Se–O"}, {"frequency_cm-1": 609, "symmetry": "Ag", "area_percent_of_strongest": 1, "kinetic_energy_and_motion": "O 81%, Se 19%; stretches Se–O"}, {"frequency_cm-1": 677, "symmetry": "Bg", "area_percent_of_strongest": "<1", "kinetic_energy_and_motion": "O 85%; stretches Se–O"}, {"frequency_cm-1": 702, "symmetry": "Ag", "area_percent_of_strongest": 2, "kinetic_energy_and_motion": "O 88%; stretches Se–O"}, {"frequency_cm-1": 757, "symmetry": "Bg", "area_percent_of_strongest": "<1", "kinetic_energy_and_motion": "O 88%; stretches Se–O"}, {"frequency_cm-1": 905, "symmetry": "Ag", "area_percent_of_strongest": 80, "kinetic_energy_and_motion": "O 91%; stretches Se–O"}, {"frequency_cm-1": 920, "symmetry": "Bg", "area_percent_of_strongest": "<1", "kinetic_energy_and_motion": "O 88%; stretches Se–O"}, {"frequency_cm-1": 952, "symmetry": "Ag", "area_percent_of_strongest": 48, "kinetic_energy_and_motion": "O 76%, Se 24%; stretches Se–O"}, {"frequency_cm-1": 953, "symmetry": "Bg", "area_percent_of_strongest": "<1", "kinetic_energy_and_motion": "O 76%, Se 24%; stretches Se–O"}, {"frequency_cm-1": 996, "symmetry": "Ag", "area_percent_of_strongest": 27, "kinetic_energy_and_motion": "O 84%, Se 16%; stretches Se–O"}, {"frequency_cm-1": 999, "symmetry": "Bg", "area_percent_of_strongest": "<1", "kinetic_energy_and_motion": "O 83%, Se 17%; stretches Se–O"}], "optical_modes_by_where_symmetry_allows_them": {"Raman": "21Ag + 21Bg", "infrared": "20Au + 19Bu"}, "mean_electronic_permittivity": 3.4}, "ground_state": {"method": "r²SCAN+rVV10", "program": "dft", "energy_above_hull_meV_per_atom": 81, "magnetic_order": "none"}, "notes_on_the_results": {"notes": ["Its lines under 50 cm⁻¹ aren't counted among the strongest, in the shares or in the efficiencies. They lie close to the laser's own line, and their areas go nearly as the inverse square of an unsure frequency. As calculated, and in percent of the strongest line above 50 cm⁻¹, those areas are 1 at 20, 55 at 27 and under 1 at 37 cm⁻¹.", "The line at 905 cm⁻¹ is 80% as strong as the strongest, so a small error could make them change places.", "In the vibration at 208 cm⁻¹, with the largest move of an atom taken as 0.1 Å, the first-order changes of length include −0.07 to +0.08 Å for Se–O (1.59 to 1.90 Å long, and changing most at 1.90).", "In its harmonic spectrum, by frozen waves, a mode at Γ or on the zone's boundary is too soft, beside the calculation's noise, to be sure of its frequency or that it's real.", "The remaining notes are on the crystal's structure and ground state.", "Learned potentials relaxed some other structures of this formula and put them higher, and DFT didn't calculate them, so one may still be lower."]}, "run_times": {"this_property": ["r²SCAN+rVV10 finite-difference Γ-point phonons with their ground state (28 atoms, 24 k-points): 5.3 min on 16 vCPUs (AMD EPYC).", "r²SCAN DFPT permittivity and Born charges with their ground state (28 atoms, 24 k-points, further k-points of its own for the field's response): 5 s on one H100 GPU.", "r²SCAN DFPT Raman tensors and χ⁽²⁾ with their ground state (28 atoms, 8 k-points, 36-point k-mesh for the density and further k-points of its own for the field's response): 3.5 min on 16 vCPUs (AMD EPYC).", "Together these used 2.4 vCPU-hours and 5 s of an H100."]}}